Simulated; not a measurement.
{"formula": "RuPS", "space_group": "P2_1", "property": "spontaneous polarisation and its reversal", "method": {"name": "r²SCAN, with a search for a non-polar structure from which the Berry phase could be followed, at 0 K", "program": "The DFT code, with our own scripts for that search", "known_error": "In our tests on eight crystals a second program repeated the reference's energy within about 4 meV per atom, but those references all had sound paths to their crystals, and lay less than 200 meV per atom above them."}, "notes": ["The reference was relaxed with its symmetry held, and is given with its own axes, origin and order of sites.", "The search went on to far references, which take a large shear, or a shift of over 1.2 Å for some atom or 0.56 Å as a root mean square.", "Of six far references that were found, DFT was given only the two that a learned potential, PET-OMat, chose after relaxing each itself. No value here is the potential's.", "References were sought only in the crystal's primitive cell. An antipolar order that needs a larger cell wasn't tried, and could lie far lower, even below the crystal.", "The remaining notes are on the crystal's structure and ground state.", "The gap in r²SCAN is typically 20 to 30% too narrow, by our tests."], "caution": "Some of these results are doubtful; see the notes after them.", "values": {"spontaneous_polarisation_μC_per_cm2": null, "switching_barrier_upper_bound_meV_per_atom": null, "polar_well_depth_upper_bound_meV_per_atom": null, "ideal_switching_field_upper_bound_MV_per_cm": null, "reference_energy_above_the_crystal_meV_per_atom": 482, "reference_structure": {"space_group": "P-1", "cell": {"a": 5.867, "b": 5.896, "c": 6.758, "alpha": 114.52, "beta": 93.15, "gamma": 96.53}, "sites": [["Ru", "2i", 0.1496, 0.2333, 0.313], ["Ru", "2i", 0.3567, 0.2666, 0.7033], ["P", "1a", 0, 0, 0], ["P", "1b", 0, 0, 0.5], ["P", "2i", 0.4971, 0.8895, 0.6403], ["S", "2i", 0.2319, 0.6119, 0.6565], ["S", "2i", 0.2859, 0.4679, 0.1014]]}}, "structure": {"cell": {"a": 5.777, "b": 5.774, "c": 5.849, "beta": 111.7}, "sites": [["Ru", "2a", 0.2252, 0, 0.458], ["Ru", "2a", 0.2243, 0.4962, 0.9607], ["P", "2a", 0.1615, 0.1296, 0.0676], ["P", "2a", 0.3427, 0.6228, 0.3833], ["S", "2a", 0.1641, 0.3815, 0.5631], ["S", "2a", 0.3411, 0.8891, 0.8862]], "relaxed_in": "r²SCAN", "starting_structure": "a calculated one from the Alexandria database"}, "ground_state": {"method": "r²SCAN", "program": "dft", "energy_above_hull_meV_per_atom": 47, "magnetic_order": "none"}, "notes_on_the_results": {"notes": ["No polarisation or barrier is given. The reference is a non-polar structure halfway to the reversed crystal, but it has no gap, or one under 0.15 eV, in r²SCAN (whose gaps are usually too narrow). Each atom is taken straight to a nearby place of its kind in the reversed copy, so routes on which a group turns far, and most on which layers slide, aren't tried.", "The reference lies so high that it says little of how firmly the crystal is polar, and no depth is given for the polar well.", "A far one, in space group P2_1/c, lies 290 meV per atom above the crystal. It gives no polarisation, since it has no gap, or one under 0.15 eV, in r²SCAN (whose gaps are usually too narrow).", "A far one, in space group P-1, lies 587 meV per atom above the crystal. It gives no polarisation, since it has no gap, or one under 0.15 eV, in r²SCAN (whose gaps are usually too narrow).", "The remaining notes are on the crystal's structure and ground state.", "The crystal lies 47 meV per atom above another structure of this formula, one from our own calculations in space group P2_1/c."]}, "run_times": {"this_property": ["r²SCAN relaxation, 5 runs (12 atoms): from 18 s (48 k-points, 16 steps) to 36 s (240 k-points, 9 steps) on 16 vCPUs (Intel Xeon), summing to 2.2 min.", "r²SCAN relaxation (12 atoms, 48 k-points, 20 steps): 59 s on 4 vCPUs (Intel Xeon).", "r²SCAN single point, 3 runs (12 atoms): from 12 s (504 k-points) to 24 s (480 k-points) on 16 vCPUs (Intel Xeon), summing to 56 s.", "The learned potential PET-OMat, screening of polarisation-switching paths (12 atoms, 6 paths): 39 s on 4 vCPUs (AMD EPYC).", "Together these used 57 vCPU-minutes."]}}